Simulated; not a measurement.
{"material": "amorphous SiO₂/largely crystalline HfO₂ with an oxide layer of 75% Rb and 25% Y", "family": "dipole layers between amorphous silica and largely crystalline hafnia", "design": {"dopant": "Rb", "codopant": "Y", "share": 25}, "added_cations_1e14_per_cm2": {"Rb": 5.44, "Y": 1.81}, "method": "Learned potentials made this structure. NEP89 quenched the two films, and PET-MAD relaxed them, and then, with every mass set to 25 u, melted the middle of the stack at 5000 K, held it at 3200 K for 4.5 ps, cooled it to 1400 K in 9 ps and then to 100 K, and relaxed it. r²SCAN at 500 eV (PAW, Γ point, dipole correction) then relaxed it for up to 12 steps, towards 0.12 eV/Å. Atoms tagged 0 stayed where the potentials put them, and those tagged 2 moved as one body. The undoped stacks' and crystalline oxides' values were calculated beforehand in the DFT code, with the same PAW files. A threshold shift is the vacuum step of a blank, which is the same stack with a layer of HfO₂, less this stack's.", "check_against_measurements": "This method missed its check: for six elements, differences between mean shifts were 0.32 V off, where 0.25 was allowed and predicting no change gives 0.44. That supports a large change's direction, and not its size. The other quantities are unchecked. No measured shift was compared for Rb. Measured with Y alone, in other stacks: −0.14 V for 0.1 nm of its oxide, and −0.22 V for 0.7 nm (Zheng et al., IEEE Transactions on Electron Devices, 2022).", "limits": "There is no silicon channel, gate metal or fixed charge, and the layer was put at the interface by hand. The potentials have no explicit long-range electrostatics. PET-MAD's energies favour large dipoles more than r²SCAN's do, so it probably exaggerates differences between layers. The slab's free faces can set its gap. The melt's height is fixed by an assumed volume for each oxide, which the added thickness mostly repeats.", "note": "This is one small glass. Its step scatters from glass to glass by 0.6 to 1.2 V, depending on the layer, so only the mean of many is a prediction. A state's shares are as the DFT code divides it among the atoms, and another division would give other shares.", "zero_of_the_shifts": "The blank only adds HfO₂ to HfO₂, which should shift nothing, yet its vacuum step lies 0.26 ± 0.05 V from that of the stack with no layer, for an unknown cause. So the zero of these shifts is unsure by about that much, and those from the blank were mostly more negative than the measured ones.", "threshold_shift_of_all_cells_V": {"mean": -1.668, "standard_error": 0.107, "cells": 122, "mean_from_the_stack_with_no_layer": -1.406}, "r2SCAN": {"vacuum_step_hafnia_less_silica_eV": -0.205, "slab_gap_eV": 3.802, "highest_filled_state_shares": {"Si": 0.05, "O": 0.91, "Hf": 0.0, "Rb": 0.04, "Y": 0.0}, "lowest_empty_state_shares": {"Si": 0.1, "O": 0.57, "Hf": 0.19, "Rb": 0.12, "Y": 0.02}, "threshold_shift_V": -1.708, "largest_force_left_eV_per_angstrom": 0.106, "dopants": {"Rb": {"effective_coordination_number": 5.85, "oxygen_bond_angstrom": 2.852, "share_of_its_oxygens_on_Si": 0.61, "share_of_its_oxygens_on_Hf": 0.39}, "Y": {"effective_coordination_number": 5.79, "oxygen_bond_angstrom": 2.266, "share_of_its_oxygens_on_Si": 0.17, "share_of_its_oxygens_on_Hf": 0.83}}, "Si_O_Si_bridges": 46, "oxygens_on_one_Si": 4, "O_O_bonds": 0}, "structure_from_the_learned_potentials": {"cell_angstrom": [10.5, 10.5, 29.0], "elements": "Si Si O O O O Si Si O Si Si Si O O Si O O O O O Si Si Si O Si Si O O Si Si O Si O O O O O Si Si O O O O O O O O O O O Si O Si O O O Si O O O Si O O O O O O O O Si Si O O O O O O O O Hf Hf O Hf Hf O O Hf O O Hf Hf O O O Hf O O O O O O O Hf O O Hf Hf Hf Hf O O Hf Hf O O O Hf Hf O O O O O O Hf O O Hf Hf O O O O Hf O O Hf O O O Hf O Hf O Rb Rb Y O O O Rb O Rb Rb Y O O Rb", "tags": "01010001011101111101010101100000111011110001101110110101101000011001101012222211222222211221121212121111111222211221222111212212121221111122111111111111111111", "positions_angstrom": [[0.085, 1.847, 6.087], [1.097, 8.182, 9.214], [5.733, 1.923, 8.75], [1.495, 2.589, 11.228], [9.48, 2.924, 5.456], [9.494, 8.159, 6.027], [8.336, 3.964, 6.083], [1.119, 8.89, 13.098], [6.788, 7.422, 5.797], [3.182, 2.671, 11.239], [6.931, 1.836, 9.807], [3.785, 10.34, 12.243], [6.843, 3.628, 5.508], [3.332, 6.457, 11.379], [4.535, 7.479, 11.059], [2.502, 6.025, 13.953], [5.886, 6.828, 11.718], [10.115, 9.478, 12.676], [8.656, 5.58, 5.978], [8.26, 7.401, 12.751], [0.212, 9.227, 6.378], [0.309, 3.688, 11.196], [4.4, 2.756, 8.355], [9.515, 3.311, 12.182], [8.275, 7.118, 6.459], [8.802, 7.33, 9.557], [1.505, 9.064, 10.424], [4.267, 8.167, 5.016], [3.259, 9.254, 5.766], [3.869, 7.798, 8.134], [1.657, 8.867, 5.655], [5.261, 3.991, 5.769], [7.262, 2.094, 13.013], [8.118, 6.126, 10.436], [1.111, 7.455, 12.36], [4.216, 2.88, 5.144], [4.368, 8.936, 11.726], [6.59, 0.658, 12.475], [7.387, 6.296, 11.873], [3.585, 3.154, 9.681], [1.594, 2.156, 5.538], [10.28, 0.24, 5.891], [2.362, 7.375, 8.562], [4.777, 7.769, 9.48], [2.357, 10.018, 12.954], [8.092, 7.309, 8.079], [8.384, 1.536, 9.134], [3.576, 1.048, 11.19], [7.208, 3.208, 10.658], [3.715, 9.208, 7.336], [7.872, 3.364, 12.132], [8.569, 8.676, 10.52], [5.203, 6.975, 5.695], [7.462, 4.856, 12.678], [8.313, 3.641, 7.663], [7.592, 9.924, 12.807], [8.698, 8.897, 12.148], [0.012, 2.103, 7.689], [10.378, 7.079, 9.388], [4.516, 6.73, 7.135], [3.172, 1.799, 5.815], [5.078, 5.465, 5.069], [3.427, 1.845, 7.426], [1.017, 5.035, 11.763], [10.095, 3.608, 9.713], [3.462, 0.288, 5.258], [4.916, 3.97, 7.381], [5.12, 0.395, 13.14], [6.533, 0.694, 10.864], [9.313, 2.744, 8.557], [2.094, 6.161, 12.406], [0.502, 9.185, 7.997], [0.272, 0.752, 18.038], [4.325, 4.25, 22.172], [1.848, 2.494, 23.929], [4.657, 5.999, 23.983], [9.907, 2.492, 23.984], [1.848, 5.997, 23.93], [0.487, 2.457, 20.018], [4.264, 2.404, 18.603], [3.214, 9.496, 22.456], [7.097, 9.498, 23.928], [5.802, 7.745, 23.558], [0.551, 4.242, 23.559], [4.325, 0.747, 22.172], [1.797, 7.747, 21.971], [0.55, 7.743, 23.558], [8.235, 0.774, 18.377], [5.597, 3.045, 17.082], [0.553, 0.742, 23.559], [8.465, 9.495, 22.456], [0.316, 4.098, 18.1], [5.877, 5.663, 19.285], [9.577, 0.744, 22.171], [6.992, 0.836, 19.873], [7.047, 7.743, 21.971], [2.752, 7.748, 18.149], [1.848, 9.495, 23.929], [8.979, 9.562, 16.227], [7.099, 5.998, 23.931], [5.732, 2.634, 19.965], [2.941, 9.522, 20.196], [6.991, 4.194, 19.987], [3.013, 2.467, 20.309], [7.756, 9.478, 20.33], [1.43, 7.788, 19.766], [1.613, 4.24, 19.758], [3.214, 5.999, 22.457], [5.8, 0.745, 23.559], [4.656, 9.496, 23.983], [7.095, 2.495, 23.928], [3.992, 9.549, 18.286], [9.458, 9.471, 18.013], [9.908, 5.993, 23.981], [1.797, 4.246, 21.973], [1.163, 8.619, 14.681], [8.464, 2.493, 22.457], [8.465, 5.994, 22.456], [4.654, 2.499, 23.984], [0.357, 9.516, 19.964], [0.496, 5.978, 19.925], [8.858, 2.566, 16.355], [9.575, 4.241, 22.172], [8.297, 2.471, 20.33], [3.214, 2.498, 22.456], [7.047, 0.745, 21.972], [3.233, 4.211, 18.382], [5.8, 4.247, 23.56], [7.434, 3.828, 16.556], [7.045, 4.247, 21.973], [8.195, 5.965, 20.326], [1.797, 0.748, 21.971], [9.576, 7.744, 22.169], [6.956, 7.619, 19.836], [8.206, 5.554, 16.219], [5.227, 8.069, 18.966], [9.648, 2.392, 18.433], [4.269, 6.193, 16.524], [4.326, 7.748, 22.17], [9.907, 9.493, 23.983], [1.537, 0.696, 19.783], [2.998, 6.045, 20.277], [4.112, 6.158, 18.471], [5.431, 0.452, 18.663], [0.151, 0.838, 15.047], [3.666, 3.853, 15.037], [9.495, 6.001, 18.254], [0.216, 7.805, 17.999], [4.114, 9.251, 16.346], [2.933, 0.89, 18.207], [10.086, 5.81, 14.336], [8.094, 7.821, 18.28], [6.628, 0.505, 15.978], [6.77, 7.724, 15.653], [2.786, 7.641, 15.781], [3.78, 3.482, 12.408], [8.141, 4.031, 18.374], [1.708, 0.762, 9.22]]}, "structure_after_r2SCAN": {"cell_angstrom": [10.5, 10.5, 29.0], "elements": "Si Si O O O O Si Si O Si Si Si O O Si O O O O O Si Si Si O Si Si O O Si Si O Si O O O O O Si Si O O O O O O O O O O O Si O Si O O O Si O O O Si O O O O O O O O Si Si O O O O O O O O Hf Hf O Hf Hf O O Hf O O Hf Hf O O O Hf O O O O O O O Hf O O Hf Hf Hf Hf O O Hf Hf O O O Hf Hf O O O O O O Hf O O Hf Hf O O O O Hf O O Hf O O O Hf O Hf O Rb Rb Y O O O Rb O Rb Rb Y O O Rb", "tags": "01010001011101111101010101100000111011110001101110110101101000011001101012222211222222211221121212121111111222211221222111212212121221111122111111111111111111", "positions_angstrom": [[0.085, 1.847, 6.087], [1.096, 8.177, 9.209], [5.733, 1.923, 8.75], [1.497, 2.515, 11.274], [9.48, 2.924, 5.456], [9.494, 8.159, 6.027], [8.336, 3.964, 6.083], [1.115, 8.79, 13.067], [6.788, 7.422, 5.797], [3.189, 2.56, 11.23], [6.929, 1.826, 9.806], [3.742, 10.242, 12.226], [6.843, 3.628, 5.508], [3.287, 6.339, 11.372], [4.482, 7.374, 11.058], [2.315, 5.724, 13.877], [5.834, 6.699, 11.67], [10.092, 9.369, 12.686], [8.656, 5.58, 5.978], [8.158, 7.393, 12.709], [0.212, 9.227, 6.378], [0.278, 3.581, 11.204], [4.4, 2.756, 8.355], [9.483, 3.181, 12.166], [8.275, 7.118, 6.459], [8.8, 7.325, 9.554], [1.513, 9.055, 10.42], [4.267, 8.167, 5.016], [3.259, 9.254, 5.766], [3.869, 7.798, 8.134], [1.657, 8.867, 5.655], [5.261, 3.991, 5.769], [7.174, 2.091, 13.023], [8.116, 6.11, 10.406], [1.11, 7.381, 12.29], [4.216, 2.88, 5.144], [4.314, 8.803, 11.79], [6.548, 0.646, 12.465], [7.36, 6.247, 11.829], [3.559, 3.099, 9.682], [1.594, 2.156, 5.538], [10.28, 0.24, 5.891], [2.362, 7.375, 8.562], [4.743, 7.754, 9.496], [2.314, 9.96, 12.954], [8.092, 7.309, 8.079], [8.378, 1.529, 9.12], [3.542, 0.924, 11.138], [7.195, 3.193, 10.658], [3.715, 9.208, 7.336], [7.849, 3.326, 12.14], [8.557, 8.672, 10.504], [5.203, 6.975, 5.695], [7.482, 4.834, 12.652], [8.313, 3.641, 7.663], [7.59, 9.942, 12.783], [8.652, 8.872, 12.139], [0.012, 2.103, 7.689], [10.378, 7.083, 9.38], [4.516, 6.73, 7.135], [3.172, 1.799, 5.815], [5.078, 5.465, 5.069], [3.427, 1.845, 7.426], [0.932, 4.975, 11.649], [10.098, 3.561, 9.715], [3.462, 0.288, 5.258], [4.916, 3.97, 7.381], [5.077, 0.323, 13.109], [6.508, 0.682, 10.854], [9.313, 2.744, 8.557], [1.995, 6.028, 12.342], [0.502, 9.185, 7.997], [-0.152, -0.053, 17.944], [3.847, 3.419, 22.055], [1.37, 1.664, 23.813], [4.179, 5.169, 23.866], [9.429, 1.662, 23.867], [1.37, 5.166, 23.813], [0.032, 1.628, 19.931], [3.844, 1.598, 18.47], [2.736, 8.666, 22.34], [6.619, 8.667, 23.811], [5.324, 6.915, 23.441], [0.073, 3.411, 23.442], [3.847, -0.083, 22.056], [1.319, 6.916, 21.854], [0.072, 6.912, 23.441], [7.821, -0.117, 18.268], [5.186, 2.245, 16.953], [0.075, -0.088, 23.442], [7.987, 8.665, 22.339], [-0.116, 3.244, 18.0], [5.463, 4.846, 19.122], [9.099, -0.087, 22.055], [6.576, 0.006, 19.763], [6.569, 6.912, 21.854], [2.347, 6.987, 18.039], [1.37, 8.664, 23.813], [8.728, 8.686, 16.036], [6.621, 5.167, 23.814], [5.285, 1.828, 19.84], [2.5, 8.712, 20.11], [6.542, 3.377, 19.859], [2.559, 1.645, 20.175], [7.324, 8.649, 20.235], [1.001, 6.945, 19.643], [1.175, 3.403, 19.638], [2.736, 5.168, 22.34], [5.322, -0.085, 23.442], [4.178, 8.665, 23.866], [6.617, 1.664, 23.811], [3.608, 8.756, 18.252], [9.085, 8.63, 17.866], [9.43, 5.163, 23.864], [1.319, 3.415, 21.856], [1.17, 8.425, 14.63], [7.986, 1.662, 22.341], [7.986, 5.163, 22.339], [4.176, 1.668, 23.868], [-0.073, 8.666, 19.795], [0.053, 5.149, 19.799], [8.411, 1.697, 16.295], [9.097, 3.411, 22.056], [7.847, 1.645, 20.199], [2.736, 1.667, 22.339], [6.569, -0.086, 21.855], [2.808, 3.408, 18.263], [5.321, 3.416, 23.443], [7.038, 3.005, 16.394], [6.567, 3.416, 21.857], [7.754, 5.134, 20.204], [1.319, -0.083, 21.855], [9.098, 6.914, 22.052], [6.552, 6.8, 19.723], [7.864, 4.719, 16.092], [4.787, 7.25, 18.951], [9.182, 1.562, 18.364], [3.892, 5.46, 16.448], [3.848, 6.917, 22.053], [9.429, 8.662, 23.866], [1.105, -0.117, 19.665], [2.542, 5.236, 20.153], [3.688, 5.362, 18.382], [5.018, -0.345, 18.574], [-0.042, 0.386, 15.159], [3.202, 3.275, 14.94], [9.053, 5.142, 18.14], [-0.185, 6.932, 17.819], [3.907, 8.492, 16.322], [2.513, 0.067, 18.096], [9.72, 6.278, 14.706], [7.678, 7.028, 18.151], [6.292, -0.366, 15.871], [6.274, 6.831, 15.616], [2.501, 7.025, 15.722], [3.864, 3.306, 12.396], [7.688, 3.204, 18.242], [1.672, 0.754, 9.21]]}, "run_times": ["melt and quench of 2 cells with the learned potential PET-MAD, 64 runs (158 atoms): 3,027 to 5,849 s each on 4 vCPUs (AMD EPYC).", "r²SCAN relaxation, 123 runs (158 atoms): 144 to 1,060 s each on 16 vCPUs (AMD EPYC, Intel Xeon).", "HSE06 single point, 4 runs (158 atoms): 428 to 952 s each on 16 vCPUs (AMD EPYC, Intel Xeon)."]}